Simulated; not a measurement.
{"series": "on hydroxylated wurtzite ZnO(0001), with 5.6 bridging OH per nm²: ZrL₄ binds at O–H and loses L as HL", "what_changes": "the ligand L", "about": "These values are gathered from the members' own records, and the series may have further members that aren't given here. A pair of members is compared in the methods that have both. The methods disagree on it if two put it in opposite orders, each by more than any stated margin, and it's otherwise too close to tell if one is within that margin. Signs are counted likewise. A percentage is null where the mean size is within the margin. Agreement between methods doesn't show that they're right.", "quantities": [{"quantity": "the reaction energy, in eV", "methods_and_checks": ["Plane-wave PAW DFT on slabs in the DFT code, with no zero-point terms. A learned potential proposed the structures, r²SCAN+rVV10 converged them, and any other method is a single point on those. This sort of step missed our check against measurements. Against 4 measured apparent activation energies, of silanes with silica's OH and of water with Al–CH₃, with zero-point terms added, r²SCAN+rVV10 was off by 0.27 eV on average (31% of their mean size), and too low in 2. On the same structures the error was 0.26 eV (30%) in HSE06-D3(BJ), 0.28 eV (33%) in rev-vdW-DF2, 0.48 eV (56%) in RPBE. Of 5 differences over 0.3 eV between those cases, r²SCAN+rVV10 had the right sign in 3, and was off by 0.45 eV (55%) on average. One reference was measured in supercritical CO₂, and one is our slope through two measured rates. No barrier of a metal precursor, or on a nitride, was checked. As a rough test of energies, one molecule's ligand exchanges in r²SCAN+rVV10 released this share of a whole cycle's measured heat, which includes the film's condensation: 72% for Al₂O₃. RPBE has no dispersion term, so can put a state that dispersion binds, as it does a large adsorbed molecule, far too high. The methods' agreement is therefore also counted without it."], "members": [{"member": "Cl", "note": "Its own record lists a doubt. A deeper minimum, in which a bond had already parted, isn't counted. Its path starts with a bond already parted, so its barrier may be only a later part's. ", "r²SCAN+rVV10": -2.36, "HSE06-D3(BJ)": -2.69, "rev-vdW-DF2": -2.1, "RPBE": -1.25, "ωB97M-V": -2.49}, {"member": "NMe₂", "note": "Its own record lists a doubt.", "r²SCAN+rVV10": -3.11, "HSE06-D3(BJ)": -3.18, "rev-vdW-DF2": -2.69, "RPBE": -0.91}], "agreement": {"margin": 0.03, "all methods but RPBE": {"on_each_member's_sign": {"agree": 2, "disagree": 0}, "on_each_pair's_order": {"agree": 1, "disagree": 0}}, "all methods": {"on_each_member's_sign": {"agree": 2, "disagree": 0}, "on_each_pair's_order": {"agree": 0, "disagree": 1}}, "HSE06-D3(BJ) against r²SCAN+rVV10": {"on_each_member's_sign": {"agree": 2, "disagree": 0}, "on_each_pair's_order": {"agree": 1, "disagree": 0}, "mean_difference": -0.2, "mean_absolute_difference_as_percent_of_the_mean_size": 7.3, "mean_absolute_difference_in_changes_between_members_as_percent_of_their_mean_size": 34.7}, "rev-vdW-DF2 against r²SCAN+rVV10": {"on_each_member's_sign": {"agree": 2, "disagree": 0}, "on_each_pair's_order": {"agree": 1, "disagree": 0}, "mean_difference": 0.34, "mean_absolute_difference_as_percent_of_the_mean_size": 12.4, "mean_absolute_difference_in_changes_between_members_as_percent_of_their_mean_size": 21.3}, "RPBE against r²SCAN+rVV10": {"on_each_member's_sign": {"agree": 2, "disagree": 0}, "on_each_pair's_order": {"agree": 0, "disagree": 1}, "mean_difference": 1.65, "mean_absolute_difference_as_percent_of_the_mean_size": 60.5, "mean_absolute_difference_in_changes_between_members_as_percent_of_their_mean_size": 145.3}}}]}